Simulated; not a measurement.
{"step": "Al(dmap)I* → Al(dmap)* + I*", "abbreviations": {"dmap": "1-dimethylamino-2-propoxide, C5H12NO"}, "face": "θ-CuAl₂(101)", "about": "Part of a network of reactions for the thermal atomic layer deposition of CuAl2 on itself. The slab was cut from the crystal at rev-vdW-DF2's lattice (a = 6.044, c = 4.870 Å), and is 6.3 Å thick, with its lowest 42% of atoms held and Al and Cu outermost. In rev-vdW-DF2 its surface energy is 20% above that of the lowest face that was tried, (001), at chemical potentials midway between those of the film's equilibria with its two neighbouring solids. In rev-vdW-DF2's tests of this slab with Cl, CO and an adatom, a finer k-mesh than the energies' moved an energy of adsorption by up to 0.03 eV (2.5%), a wider cell (where the site was the same) by 0.01 eV (1.1%), and more held layers by 0.11 eV (10.4%), where the percentages are of those energies' mean size. By rev-vdW-DF2's static energies this ending would take up more Al even at the film's Al-poor limit, so a lone fragment here binds to a face that would probably be partly covered. The film is taken to be this form of the crystal, though it may grow in another, or be amorphous.", "method": "Plane-wave PAW DFT in our DFT code. rev-vdW-DF2 made the structures and vibrations, from starts that learned potentials proposed, and r²SCAN+rVV10, optB88-vdW and RPBE are single points on those structures. optB88-vdW is close kin to rev-vdW-DF2, so their agreement shows little, and RPBE has no dispersion, so it binds large fragments too weakly. A star marks what is adsorbed. Each fragment is alone in its cell on a clean face, where a film that grows is crowded and rough. Energies are electronic, with no zero-point energy unless they say so. The slab is Al48Cu24, with its lowest 30 atoms held, in a cell of 1.41 nm² by 25 Å, with a dipole correction. Its k-mesh is 2×2 shifted for structures and 3×3 shifted for energies, which are extrapolated from a Gaussian smearing of 0.2 eV. Each energy had a search for lower electronic states. rev-vdW-DF2's also tested for a magnet, and the other methods have spin only where it found one. Wavenumbers are with the slab held still, so by the reduced mass the stretch of a bond to one of its atoms is too low, by up to about half where that atom is much the lighter. Reactants and products are each at their lowest found, and apart, from runs that aren't among those timed here. Atoms count as bonded within 1.22 times the sum of their covalent radii plus 0.1 Å, and hollows of different stacking aren't told apart.", "search": "The learned potential PET-MAD began 18 scans and 40 guesses with the bonds half made, and refined the lowest, which it also tried at 24 other places. Another learned potential climbed from 32 copies of the lowest tops. DFT tried 3 of the lowest paths, and a lower one may exist. Moves between sites and conformers are taken to be faster than the step. One calculator jumped between all these structures, which is the likely cause of any warning on its trajectory's energy.", "known_errors": ["Against 15 barriers of small molecules on Ru, Rh, Ir and NiAl, derived from measurements (three are those of functionals that match molecular beams, one of them RPBE), the mean absolute error was 0.41 eV (46% of the mean size) in rev-vdW-DF2, 0.50 (55%) in r²SCAN+rVV10, 0.35 (39%) in optB88-vdW and 0.16 (18%) in RPBE. On average rev-vdW-DF2 put the 7 from the gas 0.56 eV (77%) too low, the 5 splittings on the surface 0.29 eV (31%) too low and the 3 recombinations 0.28 eV (22%) too high. In rev-vdW-DF2, 29 differences between them of over 0.2 eV (0.87 on average) were 58% off, and 86% had the right sign. So rev-vdW-DF2 missed our pass mark (0.2 eV and 25%, with differences under 50% off and 85% right in sign). RPBE met it. Trends between faces are barely tested. No measured case had a halogen, a precursor or a large ligand, or was on Mo or a silicide.", "In all 26 whole reactions that were checked against tabulated enthalpies (of metal halides, carbonyls and RuO₄), all four methods put the way from the gaseous precursor to the film too far uphill, by a mean 1.6 to 1.9 eV a molecule (47% to 57% of the mean size). Their spread doesn't show this error, and how it's shared among the steps is unknown.", "A random 162 steps were searched again on PET-MAD alone, about three times as hard and from another seed. In rev-vdW-DF2 its top was over 0.1 eV lower (about 14% of a typical barrier) in 24, and that much higher in 11. Only 10 of the lower ones were converged saddles that lead to the products, and those were at most 0.5 eV lower.", "As a test of the program alone, VASP made r²SCAN+rVV10 single points on the same structures for 1099 steps of smaller fragments without spin. Its barriers differed from our DFT code's by a mean 0.004 eV (0.6% of their mean size), and by at most 0.03."], "outcome": "The top is a saddle that was converged on DFT's forces, with a negative curvature along its mode. DFT relaxations from its two sides gave the structures before and after it. Those could stop at 0.05 eV/Å, so either may be a shelf and no true minimum.", "top_above_the_reactants_eV": {"rev-vdW-DF2": 0.27, "r²SCAN+rVV10": 0.35, "optB88-vdW": 0.32, "RPBE": 0.34, "range": "0.08 eV, 25% of their mean size (0.08 eV without RPBE)"}, "reaction_energy_eV": {"rev-vdW-DF2": -0.02, "r²SCAN+rVV10": -0.09, "optB88-vdW": 0.09, "RPBE": -0.05, "range": "0.18 eV, of values near zero (0.18 eV without RPBE)", "signs": "differ"}, "rates": {"about": "By transition-state theory, at kT/h over the highest in free energy of the top and the two sides, with no tunnelling, diffusion or count of equivalent paths. Where two fragments meet, a constant is per site, and is to be multiplied by both coverages. The adsorbate's atoms vibrate harmonically on a rigid slab, with imaginary modes and those under 50 cm⁻¹ raised to that, which understates the entropy of what is loosely bound.", "°C": [200, 300, 400], "forward": {"rev-vdW-DF2_zero_point_change_to_the_top_eV": -0.02, "rev-vdW-DF2_prefactor_over_the_top_at_300_°C_per_s": "4.1e+12", "log10_rate_constant_per_s": {"rev-vdW-DF2": [9.9, 10.4, 10.7], "r²SCAN+rVV10": [9.1, 9.7, 10.2], "optB88-vdW": [9.4, 10.0, 10.4], "RPBE": [9.1, 9.8, 10.2], "range": [0.8, 0.7, 0.5], "range_without_RPBE": [0.8, 0.7, 0.5]}}, "backward": {"rev-vdW-DF2_zero_point_change_to_the_top_eV": 0.0, "rev-vdW-DF2_prefactor_over_the_top_at_300_°C_per_s": "3.0e+12", "log10_rate_constant_per_s": {"rev-vdW-DF2": [9.3, 9.9, 10.3], "r²SCAN+rVV10": [7.9, 8.7, 9.3], "optB88-vdW": [10.1, 10.5, 10.8], "RPBE": [8.4, 9.1, 9.6], "range": [2.2, 1.8, 1.5], "range_without_RPBE": [2.2, 1.8, 1.5]}}}, "in_rev-vdW-DF2": {"apart": {"Al(dmap)I*": "Al to 1 Al and 1 Cu; O to 1 Al", "Al(dmap)*": "Al to 4 Al and 1 Cu; O to 1 Al", "I*": "I to 1 Al and 1 Cu"}, "along_the_path": {"before": {"eV_against_the_top_on_the_structures_mesh": -0.18, "parting_Al1–I21_Å": 2.67, "bonded": "Al to 1 Al and 1 Cu; O to 1 Al"}, "top": {"eV_against_the_top_on_the_structures_mesh": 0.0, "parting_Al1–I21_Å": 3.4, "bonded": "Al to 2 Al and 1 Cu; O to 1 Al; I to 1 Al"}, "after": {"eV_against_the_top_on_the_structures_mesh": -0.42, "parting_Al1–I21_Å": 5.67, "bonded": "Al to 4 Al and 1 Cu; O to 1 Al; I to 1 Al and 1 Cu"}}, "at_the_top": {"bonds_to_the_slab_Å": {"Al1–Cu(s)": [2.35], "Al1–Al(s)": [2.76, 3.16], "O8–Al(s)": [1.93], "I21–Al(s)": [2.81]}, "own_bonds_Å": {"C2–C6": 1.52, "Al1–O8": 1.85, "C6–O8": 1.46, "C6–C9": 1.53, "Al1–N12": 2.08, "C9–N12": 1.49, "N12–C13": 1.48, "N12–C17": 1.49}, "bader_charge_e": -0.2, "bader_charges_e": {"Al1": 1.48, "C2": 0.02, "C6": 0.44, "O8": -1.44, "C9": 0.28, "N12": -1.14, "C13": 0.28, "C17": 0.26, "I21": -0.69}, "work_function_eV": {"clean": 4.6, "with_it": 3.29}, "d_band_centre_of_the_bonded_atoms_when_clean_eV": -3.3, "largest_move_of_a_slab_atom_Å": 0.31, "wavenumbers_cm-1": "49i 22 50 51 76 79 98 108 142 167 189 206 241 252 268 292 310 359 411 420 486 488 524 609 810 815 910 920 981 997 1033 1069 1081 1117 1166 1171 1226 1259 1304 1322 1360 1364 1393 1413 1428 1430 1432 1437 1443 1451 1456 2908 2922 2924 2931 2938 2988 3005 3009 3012 3018 3037 3041", "structure_Å": "Al1 0.00 0.00 1.34; C2 -2.51 -2.57 3.17; H3 -3.27 -2.94 2.47; H4 -1.62 -3.22 3.10; H5 -2.92 -2.63 4.19; C6 -2.13 -1.13 2.85; H7 -3.04 -0.50 2.82; O8 -1.52 -1.05 1.53; C9 -1.11 -0.57 3.85; H10 -0.33 -1.33 4.03; H11 -1.60 -0.32 4.80; N12 -0.45 0.62 3.27; C13 0.74 1.02 4.07; H14 1.44 0.18 4.13; H15 0.42 1.33 5.08; H16 1.24 1.86 3.57; C17 -1.40 1.77 3.21; H18 -1.76 1.99 4.23; H19 -2.26 1.53 2.57; H20 -0.89 2.65 2.80; I21 2.14 -2.31 2.62; Al(s) 0.63 -2.17 -0.87; Cu(s) 1.64 0.19 -0.34; Al(s) 0.27 2.35 -0.09; Al(s) -2.58 -1.37 -0.05; Al(s) 3.18 -1.68 0.08"}}, "run_times": ["a search for a fragment's poses with the learned potential PET-MAD (93 atoms): 586 s on 16 vCPUs (AMD EPYC).", "a search for a step's saddles with the learned potential PET-MAD (93 atoms): 1,016 s on 16 vCPUs (Intel Xeon).", "rev-vdW-DF2 search for a saddle and its ends in our DFT code, with the learned potential PET-MAD choosing the steps (93 atoms): 2,260 s on 16 vCPUs (Intel Xeon).", "rev-vdW-DF2 relaxation of a slab in our DFT code (72 atoms): 53 s on 16 vCPUs (Intel Xeon).", "rev-vdW-DF2 single point on a slab in our DFT code, with a search for lower electronic states, 3 runs (72 to 93 atoms): 18 to 910 s each on 16 vCPUs (AMD EPYC, Intel Xeon).", "r²SCAN+rVV10 single point on a slab in our DFT code, with a search for lower electronic states, 2 runs (72 to 93 atoms): 294 to 322 s each on 16 vCPUs (AMD EPYC, Intel Xeon).", "optB88-vdW single point on a slab in our DFT code, with a search for lower electronic states, 2 runs (72 to 93 atoms): 32 to 158 s each on 16 vCPUs (Intel Xeon).", "RPBE single point on a slab in our DFT code, with a search for lower electronic states, 2 runs (72 to 93 atoms): 27 to 32 s each on 16 vCPUs (AMD EPYC).", "searches for saddles and their ends with a learned potential, and not DFT (93 atoms): 28 s on one shared H100.", "rev-vdW-DF2 force constants of an adsorbate by finite differences in our DFT code, 4 runs (93 atoms): 344 to 715 s each on 16 vCPUs (AMD EPYC)."]}